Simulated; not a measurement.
{"material": "Cu(001) on MoB(112) (α-MoB structure)", "family": "metal films on borides", "design": {"metal": "Cu(001)", "substrate": "MoB(112)"}, "interface": "Cu(001) on MoB(112) (α-MoB structure)", "metal_structure": "fcc", "model": "A clean film on a clean face, at 0 K. It is strained to a common cell with at least six of its atoms to a layer, and never to a smaller one or a multiple of that, even where the two lattices match, so it usually meets the face at many different sites. The work of adhesion is the work to part them, or twice the metal's surface energy if that is less. The contact angle follows from it by the Young–Dupré equation.", "method": "r²SCAN+rVV10 with PAW at 450 eV, in the DFT code. The learned potential PET-MAD searched for the face's reconstruction and the film's placing, and DFT relaxed the lowest that it found, with the ceramic's lower half held and the film's outer layers rigid. There is no dipole correction. Each material's crystal and surface energy, and an insulator's band edges, were calculated once beforehand, and aren't among this design's timed runs.", "check_against_measurements": {"summary": "The work of adhesion was compared with published wetting, mostly read at second hand (Samsonov 1973, Passerone 2006 and 2007, and others). Nearly all is of liquid drops, whose works were divided by 0.78, the median ratio of the liquids' measured tensions to the calculated surface energies. On 18 pairs, changes were 1.21 J/m² off, against 1.36 for predicting none. All 18 were calculated to wet fully, though 13 were measured at over 90°, perhaps on oxidised faces. Each value is then twice the metal's surface energy, whatever the substrate. With one disputed pair, Cu on TiB₂, the method is no better than predicting no change. The height is unchecked. Those pairs are all on TiB₂, ZrB₂ and HfB₂, so the other borides are unchecked, as are films of Sb, Bi and compounds.", "properties": {"work of adhesion": {"bar": "missed, with an error in a change of 1.21 J/m² where at most 0.45 was allowed, and 55% of signs right where 80% were needed", "least_change_taken_as_resolved": "1.3 J/m²"}}}, "known_limit": "The work to part is the strained film's, while the metal's surface energy is the unstrained one. The contact angle, the cap on the work of adhesion and any interface energy therefore mix the two, and may be biased where the strain changes the film's area by over 5%, as it does in this cell. The size of that bias wasn't calculated.", "work_of_adhesion_J_per_m2": 3.7, "work_to_part_J_per_m2": 3.7, "work_to_part_before_sides_relax_J_per_m2": 4.22, "work_to_part_by_PET_MAD_J_per_m2": 3.08, "given_back_as_sides_relax_J_per_m2": {"film": 0.32, "ceramic": 0.2}, "contact_angle_degrees": 34, "metal_surface_energy_J_per_m2": 2.02, "ceramic_surface_energy_mean_of_both_faces_J_per_m2": 3.06, "first_layer_above_highest_ceramic_atom_angstrom": 1.59, "first_layer_to_nearest_ceramic_atom": {"Cu–B": {"least_angstrom": 2.06, "mean_angstrom": 2.24, "film_atoms": 13, "film_atoms_near_the_least": 11, "near_means_within_angstrom": 0.35}, "Cu–Mo": {"least_angstrom": 2.47, "mean_angstrom": 2.63, "film_atoms": 13, "film_atoms_near_the_least": 13, "near_means_within_angstrom": 0.35}}, "in_the_top_angstrom_of_a_cell_of_the_bare_face": "4 B and 4 Mo", "area_angstrom2": 77.0, "film_principal_strains": [-0.0306, -0.0365], "angle_as_laid_between_film_shortest_in_plane_bond_and_face_shortest_repeat_degrees": 33.5, "k_mesh": [3, 3, 1], "crystals": ["MoB is indexed in I41/amd, with a = 3.111 Å, c = 16.931 Å, as DFT relaxed it. It started from the Crystallography Open Database's entry 9008953, which PET-MAD relaxed first."], "structure_relaxed_by_PET_MAD": {"cell_angstrom": [[0.0, 8.747, 0.0], [-8.8, 0.0, 0.0], [0.0, 0.0, 25.529]], "elements": ["B", "B", "B", "B", "Mo", "Mo", "Mo", "Mo", "Mo", "Mo", "Mo", "Mo", "B", "B", "B", "B", "B", "B", "B", "B", "Mo", "Mo", "Mo", "Mo", "Mo", "Mo", "Mo", "Mo", "B", "B", "B", "B", "B", "B", "B", "B", "Mo", "Mo", "Mo", "Mo", "Mo", "Mo", "Mo", "Mo", "B", "B", "B", "B", "B", "B", "B", "B", "Mo", "Mo", "Mo", "Mo", "Mo", "Mo", "Mo", "Mo", "B", "B", "B", "B", "Cu", "Cu", "Cu", "Cu", "Cu", "Cu", "Cu", "Cu", "Cu", "Cu", "Cu", "Cu", "Cu", "Cu", "Cu", "Cu", "Cu", "Cu", "Cu", "Cu", "Cu", "Cu", "Cu", "Cu", "Cu", "Cu", "Cu", "Cu", "Cu", "Cu", "Cu", "Cu", "Cu", "Cu", "Cu", "Cu", "Cu", "Cu", "Cu", "Cu", "Cu", "Cu", "Cu", "Cu", "Cu", "Cu", "Cu", "Cu", "Cu", "Cu", "Cu", "Cu"], "positions_angstrom": [[-1.114, 6.449, 5.5], [-5.514, 6.449, 5.5], [-4.388, 2.076, 5.5], [-8.788, 2.076, 5.5], [-2.19, 2.667, 5.799], [-6.59, 2.667, 5.799], [-3.31, 7.04, 5.798], [-7.711, 7.04, 5.798], [-1.107, 0.04, 6.126], [-5.507, 0.04, 6.126], [-4.393, 4.414, 6.125], [-8.794, 4.414, 6.125], [-2.172, 5.077, 5.868], [-6.572, 5.077, 5.868], [-3.328, 0.704, 5.869], [-7.728, 0.704, 5.869], [-3.306, 5.819, 7.602], [-7.706, 5.819, 7.602], [-2.195, 1.445, 7.602], [-6.595, 1.445, 7.602], [-4.374, 2.12, 7.812], [-8.774, 2.12, 7.812], [-1.127, 6.493, 7.812], [-5.528, 6.493, 7.812], [-3.3, 8.232, 8.207], [-7.7, 8.232, 8.207], [-2.2, 3.859, 8.207], [-6.6, 3.859, 8.207], [-4.4, 4.54, 8.384], [0.0, 4.54, 8.384], [-1.1, 0.167, 8.384], [-5.5, 0.167, 8.384], [-1.107, 5.264, 9.754], [-5.504, 5.268, 9.758], [-4.396, 0.891, 9.76], [0.007, 0.883, 9.756], [-2.189, 1.579, 9.928], [-6.588, 1.575, 9.924], [-3.31, 5.954, 9.934], [-7.714, 5.961, 9.928], [-1.123, 7.682, 10.368], [-5.511, 7.679, 10.343], [-4.383, 3.313, 10.341], [-8.786, 3.305, 10.324], [-2.199, 4.001, 10.519], [-6.596, 4.005, 10.516], [-3.311, 8.38, 10.538], [-7.703, 8.36, 10.541], [-3.309, 4.72, 12.031], [-7.716, 4.709, 11.952], [-2.19, 0.32, 11.979], [-6.6, 0.344, 12.018], [-4.398, 1.058, 12.042], [-8.774, 1.024, 12.031], [-1.122, 5.402, 12.028], [-5.517, 5.402, 12.037], [-3.355, 7.136, 12.391], [-7.692, 7.089, 12.392], [-2.154, 2.741, 12.348], [-6.614, 2.759, 12.339], [-4.351, 3.379, 12.696], [-8.787, 3.425, 12.66], [-1.112, 7.718, 12.77], [-5.54, 7.814, 12.702], [-8.376, 8.382, 14.502], [-10.586, 9.368, 14.075], [-2.52, 7.187, 14.735], [-4.423, 8.611, 14.481], [-6.469, 9.777, 14.261], [-8.594, 11.072, 14.419], [-10.382, 12.759, 14.495], [-3.481, 10.952, 14.486], [-5.477, 12.153, 14.529], [-7.499, 13.425, 14.108], [-9.275, 6.177, 14.506], [-3.737, 13.841, 14.215], [-5.917, 6.652, 14.434], [-7.644, 6.378, 16.289], [-9.696, 7.709, 16.467], [-2.189, 5.571, 16.411], [-4.272, 6.944, 16.374], [-6.3, 8.343, 16.32], [-8.326, 9.717, 16.452], [-10.375, 11.04, 16.277], [-2.93, 9.056, 16.37], [-4.986, 10.358, 16.348], [-6.995, 11.687, 16.32], [-8.915, 13.063, 16.368], [-3.633, 12.422, 16.384], [-5.683, 13.746, 16.343], [-7.995, 8.014, 18.249], [-10.026, 9.359, 18.249], [-2.579, 7.341, 18.249], [-4.61, 8.686, 18.249], [-6.641, 10.032, 18.249], [-8.672, 11.378, 18.249], [-10.703, 12.723, 18.249], [-3.256, 10.705, 18.249], [-5.287, 12.051, 18.249], [-7.318, 13.396, 18.249], [-9.349, 5.995, 18.249], [-3.933, 14.069, 18.249], [-5.964, 6.668, 18.249], [-7.656, 6.332, 20.029], [-9.687, 7.677, 20.029], [-2.241, 5.659, 20.029], [-4.272, 7.004, 20.029], [-6.302, 8.35, 20.029], [-8.333, 9.696, 20.029], [-10.364, 11.041, 20.029], [-2.918, 9.023, 20.029], [-4.948, 10.368, 20.029], [-6.979, 11.714, 20.029], [-9.01, 13.06, 20.029], [-3.595, 12.387, 20.029], [-5.625, 13.733, 20.029]]}, "structure_relaxed_by_DFT": {"cell_angstrom": [[0.0, 8.747, 0.0], [-8.8, 0.0, 0.0], [0.0, 0.0, 25.529]], "elements": ["B", "B", "B", "B", "Mo", "Mo", "Mo", "Mo", "Mo", "Mo", "Mo", "Mo", "B", "B", "B", "B", "B", "B", "B", "B", "Mo", "Mo", "Mo", "Mo", "Mo", "Mo", "Mo", "Mo", "B", "B", "B", "B", "B", "B", "B", "B", "Mo", "Mo", "Mo", "Mo", "Mo", "Mo", "Mo", "Mo", "B", "B", "B", "B", "B", "B", "B", "B", "Mo", "Mo", "Mo", "Mo", "Mo", "Mo", "Mo", "Mo", "B", "B", "B", "B", "Cu", "Cu", "Cu", "Cu", "Cu", "Cu", "Cu", "Cu", "Cu", "Cu", "Cu", "Cu", "Cu", "Cu", "Cu", "Cu", "Cu", "Cu", "Cu", "Cu", "Cu", "Cu", "Cu", "Cu", "Cu", "Cu", "Cu", "Cu", "Cu", "Cu", "Cu", "Cu", "Cu", "Cu", "Cu", "Cu", "Cu", "Cu", "Cu", "Cu", "Cu", "Cu", "Cu", "Cu", "Cu", "Cu", "Cu", "Cu", "Cu", "Cu", "Cu", "Cu"], "positions_angstrom": [[-1.114, 6.449, 5.5], [-5.514, 6.449, 5.5], [-4.388, 2.076, 5.5], [-8.788, 2.076, 5.5], [-2.19, 2.667, 5.799], [-6.59, 2.667, 5.799], [-3.31, 7.04, 5.798], [-7.711, 7.04, 5.798], [-1.107, 0.04, 6.126], [-5.507, 0.04, 6.126], [-4.393, 4.414, 6.125], [-8.794, 4.414, 6.125], [-2.172, 5.077, 5.868], [-6.572, 5.077, 5.868], [-3.328, 0.704, 5.869], [-7.728, 0.704, 5.869], [-3.306, 5.819, 7.602], [-7.706, 5.819, 7.602], [-2.195, 1.445, 7.602], [-6.595, 1.445, 7.602], [-4.374, 2.12, 7.812], [-8.774, 2.12, 7.812], [-1.127, 6.493, 7.812], [-5.528, 6.493, 7.812], [-3.3, 8.232, 8.207], [-7.7, 8.232, 8.207], [-2.2, 3.859, 8.207], [-6.6, 3.859, 8.207], [-4.4, 4.54, 8.384], [0.0, 4.54, 8.384], [-1.1, 0.167, 8.384], [-5.5, 0.167, 8.384], [-1.11, 5.264, 9.731], [-5.505, 5.269, 9.747], [-4.396, 0.889, 9.744], [0.01, 0.882, 9.74], [-2.185, 1.572, 9.894], [-6.588, 1.571, 9.904], [-3.314, 5.951, 9.902], [-7.723, 5.955, 9.898], [-1.113, 7.676, 10.359], [-5.515, 7.678, 10.35], [-4.388, 3.309, 10.342], [-8.791, 3.302, 10.317], [-2.212, 3.996, 10.496], [-6.609, 4.005, 10.498], [-3.299, 8.375, 10.525], [-7.692, 8.359, 10.526], [-3.295, 4.699, 11.991], [-7.71, 4.701, 11.935], [-2.201, 0.297, 11.926], [-6.604, 0.327, 12.013], [-4.408, 1.059, 12.002], [-8.792, 1.028, 11.994], [-1.105, 5.393, 11.977], [-5.502, 5.399, 12.01], [-3.356, 7.119, 12.367], [-7.694, 7.083, 12.374], [-2.158, 2.735, 12.321], [-6.611, 2.755, 12.318], [-4.354, 3.38, 12.684], [-8.793, 3.432, 12.64], [-1.11, 7.713, 12.759], [-5.528, 7.81, 12.696], [-8.429, 8.451, 14.417], [-10.657, 9.382, 14.007], [-2.528, 7.193, 14.691], [-4.414, 8.621, 14.433], [-6.466, 9.78, 14.214], [-8.599, 11.057, 14.356], [-10.347, 12.795, 14.421], [-3.525, 10.983, 14.42], [-5.497, 12.22, 14.492], [-7.529, 13.434, 14.084], [-9.283, 6.226, 14.428], [-3.708, 13.831, 14.152], [-5.888, 6.623, 14.393], [-7.653, 6.391, 16.208], [-9.696, 7.719, 16.402], [-2.182, 5.579, 16.344], [-4.264, 6.951, 16.32], [-6.294, 8.346, 16.262], [-8.325, 9.717, 16.394], [-10.372, 11.054, 16.197], [-2.926, 9.068, 16.317], [-4.987, 10.37, 16.28], [-7.001, 11.69, 16.255], [-8.913, 13.078, 16.303], [-3.627, 12.433, 16.325], [-5.681, 13.758, 16.313], [-7.992, 8.02, 18.172], [-10.023, 9.365, 18.172], [-2.576, 7.347, 18.172], [-4.607, 8.692, 18.172], [-6.638, 10.038, 18.172], [-8.669, 11.384, 18.172], [-10.7, 12.73, 18.172], [-3.253, 10.711, 18.172], [-5.284, 12.057, 18.172], [-7.315, 13.402, 18.172], [-9.346, 6.001, 18.172], [-3.93, 14.075, 18.172], [-5.961, 6.674, 18.172], [-7.654, 6.338, 19.953], [-9.684, 7.683, 19.953], [-2.238, 5.665, 19.953], [-4.269, 7.01, 19.953], [-6.3, 8.356, 19.953], [-8.33, 9.702, 19.953], [-10.361, 11.047, 19.953], [-2.915, 9.029, 19.953], [-4.946, 10.374, 19.953], [-6.976, 11.72, 19.953], [-9.007, 13.066, 19.953], [-3.592, 12.393, 19.953], [-5.623, 13.739, 19.953]]}, "run_times": ["search of a film's placings with PET-MAD (116 atoms): 71 s on 16 vCPUs (Intel Xeon).", "r²SCAN+rVV10 relaxation of a slab, 5 runs (52 to 116 atoms): 29 to 663 s each on 16 vCPUs (AMD EPYC, Intel Xeon)."]}